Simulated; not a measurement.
{"formula": "W", "space_group": "Im-3m", "property": "sound speeds, the Debye temperature, and rough estimates of the thermal conductivity", "method": {"name": "Christoffel's equation for sound, starting from the crystal as relaxed in BEEF-vdW", "program": "VASP 6.6.1", "run_in": "BEEF-vdW", "by_quantity": ["Debye temperature, longitudinal speed of sound, transverse speed of sound: BEEF-vdW, from the elastic constants"], "in_general": "The elastic constants, from strained cells in the ground state's own method, give the speeds and the Debye temperature. Cahill's model gives the conductivity of a glass, and Slack's formula a rough one for the crystal, with no scattering calculated and the anharmonicity guessed from Poisson's ratio. In our test on 51 measured crystals, with r²SCAN's elastic constants, Slack's was typically off by a factor of 2.6, either way. The ground state's own program gives the stresses. Our own scripts fit the elastic constants to them, and apply the published formulas."}, "structure": {"cell": {"a": 3.185}, "sites": [["W", "2a", 0, 0, 0]], "relaxed_in": "BEEF-vdW", "starting_structure": "a measured one from the Crystallography Open Database"}, "values": {"longitudinal_sound_speed_of_a_polycrystal_in_km/s": 5.19, "shear_sound_speed_of_a_polycrystal_in_km/s": 2.85, "Debye_mean_of_the_sound_speeds_in_km/s": 3.17, "highest_sound_speed_in_any_direction_in_km/s": 5.24, "lowest_sound_speed_in_any_direction_in_km/s": 2.81, "acoustic_impedance_of_a_polycrystal_in_MRayl": 98.1, "Debye_temperature_from_the_elastic_constants_in_K": 374, "least_lattice_thermal_conductivity_at_300_K_by_Cahill's_model_in_W/(m_K)": 0.85, "lattice_thermal_conductivity_at_300_K_by_Slack's_formula_in_W/(m_K)": null}, "notes_on_the_results": {"notes": ["Sound, from the elastic constants by VASP's BEEF-vdW: in a polycrystal 5.19 km/s lengthwise and 2.85 in shear, from a bulk modulus of 305 GPa, a shear modulus of 153 GPa and a density of 18.90 g/cm³. Its acoustic impedance is 98.1 MRayl.", "The three waves' speeds in km/s are 5.24, 2.81 and 2.81 along a. Over all directions they range from 2.81 to 5.24.", "Debye temperature: 374 K, from a mean speed of 3.17 km/s, which is over the single crystal's directions and weights the slowest waves most.", "Cahill's model gives 0.85 W/(m K) at 300 K for the conductivity that its lattice would have as a glass, which is roughly the least that it could have.", "In BEEF-vdW it is a metal, whose electrons carry and scatter heat, so Slack's estimate is left out."]}, "run_times": {"this_calculation": ["The learned potential PET-OMat, finite-difference Hessian to precondition DFT's relaxation, 2 runs (1 atom): 1 s each on 4 vCPUs (AMD EPYC).", "VASP, BEEF-vdW relaxation in a fixed cell for the elastic constants, 2 runs (1 atom, 30×30×30 k-mesh, 1 step): 85 to 86 s each on 16 vCPUs (AMD EPYC).", "Together these used 46 vCPU-minutes."]}}